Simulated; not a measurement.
{"material": "amorphous Sc₀.₆Nb₀.₄O₁.₃₈N₀.₃₅ on GaN", "family": "amorphous insulators on GaN and silicon carbide", "design": {"channel": "GaN", "host": "Sc", "guest": "Nb", "share": 0.4, "nitrogen": 0.2}, "what": "one cell of amorphous Sc₀.₆Nb₀.₄O₁.₃₈N₀.₃₅", "formula": "Nb16Sc24N14O55", "method": "Quenched from the melt with the learned potential PET-MAD, which also gave the vibrations, and relaxed with its cell in r²SCAN (our DFT code). The gap with vibrations is from one snapshot, so its difference from the gap at rest is noisy. A gap is at Γ. It passes over one filled level for every 20 anions, and up to as many empty ones that are spread over fewer than ten atoms. The optical permittivity is from r²SCAN in VASP.", "check_against_measurements": {"summary": "Barriers for holes were compared with 18 photoemission values from three groups, mostly of simple oxides on GaN. A change of insulator within one group's values was 0.63 eV off, against 1.03 eV for predicting no change, but among the metal oxides alone it was hardly better than predicting no change. Barriers for electrons failed the same check (1.6 eV off, no better than no change), and oxynitrides, the interface's own dipole and the other properties are unchecked.", "properties": {"barrier for holes": {"bar": "missed, with an error in a change of 0.63 eV, where 0.5 was allowed and predicting no change gives 1.03", "least_change_taken_as_resolved": "0.65 eV"}}, "failed": {"barrier for electrons": "an error in a change of 1.63 eV, against a bar of 0.50 and 1.60 for predicting no change"}}, "known_limit": "Against 12 measured cases on GaN and SiC, ten of this method's conduction edges were within about 0.8 eV, as often high as low. MgO's was about 3 eV too low, and that of an oxide of Al and Ti 1.5 eV too high. So a change in the barrier for electrons between insulators was no better than predicting none.", "caveats": ["By our own rule, a cell is partly crystallised if its cations' strongest Bragg peak is over half a perfect crystal's. Glassy ones have 0.15 to 0.4 of it, and some lie between.", "The hybrid's gaps of these glasses can miss those of real films by about 2 eV either way. Silica's is 9.9 eV against a measured 8.9 (Afanas'ev and Stesmans, 2000), and MgO's barriers on GaN are 2.3 eV for holes and 0.1 for electrons, against a measured 1.2 and 2.8 (Supardan and colleagues, 2019)."], "quench_ps": 13.8, "partly_crystallised": false, "gap_ev": {"r2scan": 3.173, "hse06": 4.064, "dielectric_dependent_pbe0": 4.548, "dielectric_dependent_pbe0_with_vibrations": 4.259}, "cations": {"Nb": {"anions_around": 5.25, "median_bond_angstrom": 1.962}, "Sc": {"anions_around": 5.75, "median_bond_angstrom": 2.134}}, "largest_force_left_ev_angstrom": 0.058, "structure_from_learned_potential": {"lattice_angstrom": [[11.603, 0.0, 0.0], [0.0, 11.603, 0.0], [0.0, 0.0, 11.603]], "sites_fractional": [["Nb", 0.3113, 0.208, 0.5839], ["O", 0.4035, 0.1035, 0.4866], ["Sc", 0.6202, 0.5498, 0.2694], ["O", 0.3656, 0.7334, 0.4031], ["O", 0.838, 0.5442, 0.6253], ["O", 0.771, 0.8101, 0.4022], ["O", 0.919, 0.7054, 0.01], ["O", 0.2415, 0.9027, 0.8889], ["O", 0.5539, 0.7091, 0.2499], ["Nb", 0.0097, 0.836, 0.1004], ["O", 0.0027, 0.6657, 0.4317], ["O", 0.216, 0.1105, 0.3291], ["O", 0.7112, 0.6959, 0.8133], ["O", 0.0239, 0.0189, 0.7335], ["Nb", 0.7964, 0.4558, 0.483], ["Sc", 0.0686, 0.642, 0.9251], ["O", 0.0982, 0.5357, 0.6467], ["O", 0.0339, 0.494, 0.0019], ["Sc", 0.8691, 0.5539, 0.0783], ["Sc", 0.7345, 0.1755, 0.5224], ["Sc", 0.2265, 0.2879, 0.3012], ["O", 0.6175, 0.1873, 0.3825], ["O", 0.9596, 0.6912, 0.7943], ["O", 0.9536, 0.5365, 0.2298], ["O", 0.6419, 0.1652, 0.6691], ["O", 0.7511, 0.9971, 0.5345], ["O", 0.2846, 0.3366, 0.6984], ["Nb", 0.1395, 0.4478, 0.4894], ["O", 0.1173, 0.7119, 0.0991], ["Sc", 0.2188, 0.0475, 0.004], ["O", 0.7311, 0.6157, 0.1545], ["O", 0.9198, 0.3166, 0.1294], ["N", 0.6743, 0.3589, 0.5309], ["O", 0.5019, 0.5061, 0.4098], ["Sc", 0.0932, 0.6306, 0.2741], ["Sc", 0.8377, 0.8057, 0.8846], ["Sc", 0.4215, 0.6198, 0.5169], ["O", 0.735, 0.5683, 0.3947], ["O", 0.2861, 0.5154, 0.5398], ["O", 0.173, 0.3276, 0.141], ["O", 0.4898, 0.2816, 0.8511], ["Sc", 0.5189, 0.1981, 0.0024], ["O", 0.0633, 0.1553, 0.036], ["Nb", 0.7994, 0.3001, 0.9186], ["Sc", 0.6649, 0.0397, 0.787], ["N", 0.3578, 0.9382, 0.2494], ["N", 0.1828, 0.2915, 0.4851], ["O", 0.2219, 0.644, 0.8444], ["N", 0.356, 0.1124, 0.7118], ["Sc", 0.9747, 0.1244, 0.1776], ["Nb", 0.3201, 0.7791, 0.807], ["N", 0.115, 0.9697, 0.147], ["Sc", 0.7308, 0.7808, 0.2125], ["Sc", 0.7621, 0.528, 0.7828], ["Nb", 0.8942, 0.9763, 0.6372], ["N", 0.4697, 0.775, 0.8522], ["O", 0.966, 0.927, 0.965], ["Sc", 0.061, 0.1431, 0.4681], ["Sc", 0.4707, 0.0966, 0.3221], ["O", 0.3879, 0.6361, 0.6942], ["Nb", 0.4597, 0.8264, 0.3149], ["N", 0.8001, 0.0912, 0.1636], ["O", 0.4034, 0.268, 0.3291], ["Sc", 0.2, 0.0107, 0.7311], ["Sc", 0.3165, 0.2388, 0.8433], ["N", 0.9135, 0.8151, 0.2279], ["N", 0.5823, 0.7142, 0.5789], ["O", 0.805, 0.139, 0.8768], ["Sc", 0.2557, 0.5108, 0.7177], ["Nb", 0.9606, 0.8233, 0.4009], ["O", 0.1703, 0.1256, 0.8582], ["O", 0.0342, 0.2273, 0.3092], ["Nb", 0.5299, 0.3445, 0.4133], ["O", 0.7368, 0.3472, 0.7789], ["O", 0.5887, 0.5181, 0.745], ["O", 0.4546, 0.3131, 0.5598], ["Sc", 0.5746, 0.3251, 0.7014], ["Nb", 0.956, 0.3765, 0.2825], ["Sc", 0.4348, 0.9819, 0.6076], ["Nb", 0.5604, 0.6829, 0.7402], ["Nb", 0.1936, 0.9552, 0.2885], ["Nb", 0.6777, 0.0066, 0.1007], ["O", 0.0272, 0.9838, 0.3866], ["O", 0.9657, 0.2865, 0.8934], ["N", 0.8134, 0.338, 0.3411], ["O", 0.5607, 0.1366, 0.1657], ["Nb", 0.0931, 0.3397, 0.0034], ["O", 0.9091, 0.1422, 0.5573], ["N", 0.5277, 0.9199, 0.4383], ["Sc", 0.7043, 0.2468, 0.215], ["N", 0.8052, 0.9336, 0.7632], ["N", 0.155, 0.4716, 0.3293], ["O", 0.1821, 0.0868, 0.5746], ["O", 0.9678, 0.4235, 0.4689], ["Nb", 0.6542, 0.8575, 0.5178], ["O", 0.5997, 0.0536, 0.9529], ["O", 0.6846, 0.2849, 0.0348], ["O", 0.1321, 0.8027, 0.3312], ["O", 0.2112, 0.3726, 0.9053], ["Sc", 0.9735, 0.6553, 0.6251], ["O", 0.3501, 0.1549, 0.0044], ["O", 0.5828, 0.9272, 0.6722], ["Sc", 0.979, 0.0972, 0.8828], ["O", 0.811, 0.4733, 0.939], ["O", 0.6128, 0.9197, 0.2233], ["O", 0.7425, 0.8654, 0.044], ["O", 0.5956, 0.3812, 0.2539], ["O", 0.3086, 0.8726, 0.6683], ["N", 0.9429, 0.8346, 0.5692]]}, "structure_after_r2scan": {"lattice_angstrom": [[11.565, -0.19, 0.163], [-0.19, 11.443, 0.095], [0.163, 0.095, 11.648]], "sites_fractional": [["Nb", 0.3049, 0.1995, 0.5797], ["O", 0.3946, 0.0941, 0.4822], ["Sc", 0.6159, 0.5487, 0.2572], ["O", 0.3753, 0.7305, 0.4068], ["O", 0.8249, 0.5588, 0.6112], ["O", 0.7704, 0.8185, 0.4012], ["O", 0.9445, 0.6941, 0.9969], ["O", 0.2299, 0.9003, 0.8947], ["O", 0.5559, 0.7093, 0.2372], ["Nb", 0.0246, 0.8174, 0.0936], ["O", 0.9836, 0.6719, 0.4333], ["O", 0.211, 0.1046, 0.3289], ["O", 0.693, 0.699, 0.8327], ["O", 0.0153, 0.0243, 0.7466], ["Nb", 0.7918, 0.467, 0.4758], ["Sc", 0.0249, 0.5918, 0.8783], ["O", 0.0834, 0.5314, 0.6634], ["O", 0.0536, 0.4838, 0.0209], ["Sc", 0.8802, 0.5361, 0.09], ["Sc", 0.7458, 0.1867, 0.5134], ["Sc", 0.2286, 0.2895, 0.2977], ["O", 0.6165, 0.1867, 0.3867], ["O", 0.9196, 0.6824, 0.7777], ["O", 0.9557, 0.5416, 0.244], ["O", 0.6579, 0.177, 0.667], ["O", 0.7539, 0.0039, 0.5385], ["O", 0.2782, 0.3273, 0.6902], ["Nb", 0.1353, 0.4404, 0.4948], ["O", 0.1369, 0.7113, 0.136], ["Sc", 0.2181, 0.0468, 0.0058], ["O", 0.7378, 0.6117, 0.1428], ["O", 0.8784, 0.3562, 0.1455], ["N", 0.6678, 0.3699, 0.5272], ["O", 0.4973, 0.5053, 0.4045], ["Sc", 0.0937, 0.6394, 0.2893], ["Sc", 0.832, 0.8083, 0.8918], ["Sc", 0.4229, 0.6143, 0.5227], ["O", 0.7344, 0.5722, 0.3759], ["O", 0.2749, 0.5193, 0.5443], ["O", 0.2061, 0.3312, 0.1332], ["O", 0.496, 0.275, 0.8438], ["Sc", 0.5238, 0.2014, 0.0003], ["O", 0.0692, 0.1592, 0.0537], ["Nb", 0.8091, 0.3093, 0.9079], ["Sc", 0.6615, 0.0475, 0.7829], ["N", 0.3696, 0.9369, 0.2473], ["N", 0.1786, 0.284, 0.4825], ["O", 0.1936, 0.6387, 0.8433], ["N", 0.348, 0.1033, 0.7075], ["Sc", 0.9862, 0.0858, 0.1935], ["Nb", 0.3017, 0.7729, 0.8166], ["N", 0.127, 0.9589, 0.1463], ["Sc", 0.7374, 0.7781, 0.2048], ["Sc", 0.7673, 0.5493, 0.7787], ["Nb", 0.8932, 0.9841, 0.6446], ["N", 0.452, 0.7701, 0.859], ["O", 0.9686, 0.9294, 0.971], ["Sc", 0.0615, 0.1364, 0.4605], ["Sc", 0.4781, 0.0966, 0.3228], ["O", 0.3822, 0.6219, 0.7038], ["Nb", 0.4701, 0.8261, 0.3118], ["N", 0.811, 0.0961, 0.1492], ["O", 0.4043, 0.2652, 0.3289], ["Sc", 0.1887, 0.0055, 0.7359], ["Sc", 0.3232, 0.2338, 0.8352], ["N", 0.9232, 0.8074, 0.2198], ["N", 0.5766, 0.7208, 0.5924], ["O", 0.8109, 0.1499, 0.8641], ["Sc", 0.2466, 0.5013, 0.7265], ["Nb", 0.9429, 0.8331, 0.4028], ["O", 0.1678, 0.1284, 0.863], ["O", 0.0392, 0.2305, 0.2912], ["Nb", 0.5305, 0.3424, 0.4141], ["O", 0.7462, 0.3643, 0.7738], ["O", 0.5868, 0.5161, 0.7474], ["O", 0.4545, 0.305, 0.5597], ["Sc", 0.5833, 0.3309, 0.6974], ["Nb", 0.9568, 0.3764, 0.2925], ["Sc", 0.4213, 0.9703, 0.6025], ["Nb", 0.5478, 0.6779, 0.7532], ["Nb", 0.2051, 0.9483, 0.2858], ["Nb", 0.6818, 0.0116, 0.0996], ["O", 0.9968, 0.9973, 0.359], ["O", 0.9768, 0.2896, 0.9087], ["N", 0.8213, 0.3156, 0.3655], ["O", 0.5721, 0.1396, 0.1628], ["Nb", 0.1172, 0.3379, 0.0044], ["O", 0.9169, 0.1453, 0.5607], ["N", 0.5309, 0.9208, 0.4376], ["Sc", 0.7224, 0.2569, 0.2083], ["N", 0.7938, 0.9298, 0.7641], ["N", 0.1504, 0.4667, 0.3353], ["O", 0.1716, 0.0747, 0.5733], ["O", 0.9646, 0.4323, 0.4728], ["Nb", 0.65, 0.8665, 0.5261], ["O", 0.6058, 0.0573, 0.9529], ["O", 0.6894, 0.2989, 0.0211], ["O", 0.1317, 0.8162, 0.3607], ["O", 0.2261, 0.3816, 0.8912], ["Sc", 0.9718, 0.6585, 0.6119], ["O", 0.3549, 0.1537, 0.9988], ["O", 0.5723, 0.9423, 0.6686], ["Sc", 0.9801, 0.0999, 0.8997], ["O", 0.8564, 0.4883, 0.9165], ["O", 0.6231, 0.921, 0.2279], ["O", 0.7425, 0.863, 0.0445], ["O", 0.6054, 0.3779, 0.2527], ["O", 0.291, 0.8608, 0.6741], ["N", 0.9517, 0.849, 0.5688]]}, "run_times": ["r²SCAN and HSE06 on the channel's crystal in our DFT code (4 atoms): 11 s on 16 vCPUs (Intel Xeon).", "melt, quench and vibrations of the glass with PET-MAD, 6 runs (109 atoms): 1,746 to 2,359 s each on 4 vCPUs (AMD EPYC).", "r²SCAN relaxation of the glass in our DFT code, 6 runs (109 atoms): 210 to 830 s each on 16 vCPUs (Intel Xeon).", "levels of the glass in our DFT code, once with HSE06 and twice with dielectric-dependent PBE0, 6 runs (109 atoms): 312 to 743 s each on 16 vCPUs (Intel Xeon).", "melt and quench of the insulator on the channel with PET-MAD, 10 runs (285 atoms): 1,357 to 1,945 s each on 16 vCPUs (AMD EPYC).", "r²SCAN relaxation of the stack in our DFT code, 10 runs (375 atoms): 608 to 1,075 s each on 16 vCPUs (Intel Xeon)."]}